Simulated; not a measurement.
{"formula": "Zr3Ni2Zn9", "space_group": "Immm", "property": "relaxed structure and formation energy", "method": {"name": "r²SCAN", "program": "dft", "known_error": "On alloys and other crystals with few anions or none in our tests, it missed measured formation enthalpies by 0.05 eV per atom and volumes by 1.5% on average. Its competing phases and elements may have used any of our builds. Put on one zero, their energies agreed within 0.13 meV per atom in nine of ten, but about one magnetic run in fifty ended in another state."}, "notes": ["A learned potential took the relaxation's first steps, and DFT finished it. No distortion of lower symmetry was looked for, except any that an order of spins or orbitals brings, so the crystal may be unstable against one.", "The hull is built from a list of measured and predicted phases of these elements, in the same method. Most of those were relaxed by a learned potential and then loosely by DFT, which in a few left the potential's cell as it was.", "In our tests the cohesive energies of 22 transition metals missed by 0.4 eV per atom on average, and a compound carries its elements' errors in proportion.", "The states at the Fermi level are averaged over about 0.1 eV.", "A label such as Zr1 counts that element's sites, in the structure's order.", "The formation energy is relative to ω-Zr (lower in r²SCAN than its usual form), ferromagnetic fcc Ni and hcp Zn.", "Our list of phases has no other structure of this formula, so none was compared."], "structure": {"cell": {"a": 4.172, "b": 8.854, "c": 11.498}, "sites": [["Zr", "2a", 0, 0, 0], ["Zr", "4i", 0, 0, 0.2992], ["Ni", "4h", 0, 0.1577, 0.5], ["Zn", "2d", 0.5, 0, 0.5], ["Zn", "8l", 0, 0.2792, 0.1332], ["Zn", "8l", 0, 0.3635, 0.3524]], "relaxed_in": "r²SCAN", "before_relaxation": {"source": "a calculated one from the Alexandria database", "space_group": "Immm", "cell": {"a": 4.237, "b": 9.18, "c": 11.32}, "sites": [["Zr", "2a", 0, 0, 0], ["Zr", "4i", 0, 0, 0.2959], ["Ni", "4h", 0, 0.1515, 0.5], ["Zn", "2d", 0.5, 0, 0.5], ["Zn", "8l", 0, 0.2783, 0.1369], ["Zn", "8l", 0, 0.3657, 0.3598]]}}, "values": {"formation_energy_eV_per_atom": -0.307, "energy_above_hull_meV_per_atom": 30, "cohesive_energy_eV_per_atom": 3.14, "band_gap_eV": 0.0, "states_at_fermi_level_per_eV_per_atom": 0.54, "unenhanced_sommerfeld_coefficient_mJ_per_K2_per_mol_of_atoms": 1.28, "density_g_per_cm3": 7.66, "volume_Å3_per_atom": 15.17, "magnetic_order": "none", "dimensions_of_bonding": 3, "is_polar": false, "nearest_neighbours_Å": {"Zn–Zn": 2.42, "Ni–Zn": 2.49, "Zr–Ni": 2.7, "Zr–Zn": 2.91}, "neighbours": {"Zr1": "12 Zn (4 at 2.91 and 8 at 2.95 Å) and 2 Zr at 3.44 Å", "Zr2": "2 Ni at 2.70 Å, 14 Zn at 2.96 to 3.28 Å and 1 Zr at 3.44 Å", "Ni": "8 Zn (2 at 2.49, 2 at 2.51 and 4 at 2.65 Å), 2 Zr at 2.70 Å and 1 Ni at 2.79 Å", "Zn1": "4 Zn at 2.48 Å, 4 Ni at 2.51 Å and 4 Zr at 3.11 Å", "Zn2": "5 Zn (4 at 2.44 to 2.63 and 1 at 3.06 Å), 2 Ni at 2.65 Å and 4 Zr (1 at 2.91, 2 at 2.96 and 1 at 3.12 Å)", "Zn3": "4 Zn (1 at 2.42, 2 at 2.44 and 1 at 2.63 Å), 1 Ni at 2.49 Å and 5 Zr (2 at 2.95, 2 at 2.98 and 1 at 3.28 Å)"}, "lowest_mixture_of_other_formulas": [{"formula": "ZrZn3", "space_group": "P6_3/mmc", "share_of_atoms": 0.571, "formation_energy_eV_per_atom": -0.322, "structure_is_from": "the Materials Project"}, {"formula": "ZrNi2Zn3", "space_group": "P6/mmm", "share_of_atoms": 0.429, "formation_energy_eV_per_atom": -0.357, "structure_is_from": "Alexandria"}], "energy_above_that_mixture_meV_per_atom": 30}, "notes_on_the_results": {"notes": ["The relaxed crystal is itself among the listed phases, one from Alexandria.", "No lower state came from starting with parallel or opposed spins."]}, "run_times": {"relaxation_and_ground_state": ["The learned potential PET-OMat, first guess at the structure, which DFT may not use (14 atoms): 10 s on 4 vCPUs (AMD EPYC).", "r²SCAN single point, 8 runs (14 atoms): from 16 s (160 k-points, light settings) to 43 s (160 k-points, spin-polarised, light settings) on 4 vCPUs (AMD EPYC), summing to 3.3 min.", "r²SCAN single point, 4 runs: from 13 s (14 atoms, 432 k-points) to 31 s (28 atoms, 96 k-points, spin-polarised, light settings) on 16 vCPUs (AMD EPYC), summing to 98 s.", "r²SCAN relaxation (14 atoms, 288 k-points, 9 steps): 20 s on 16 vCPUs (AMD EPYC).", "r²SCAN single point with band energies (14 atoms, 288 k-points, bands at 193 k-points): 16 s on 16 vCPUs (AMD EPYC).", "Together these used 50 vCPU-minutes."]}}